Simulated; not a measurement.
{"formula": "HoCu3Fe4O12", "space_group": "Im-3", "property": "Bader charges", "method": {"name": "r²SCAN+U (U = 3 eV on Cu and 2.5 eV on Fe), with Bader's analysis of the density", "program": "our DFT code", "known_error": "In our tests on ten compounds of lanthanides with 4f in the core, our DFT code's charge on the lanthanide was 0.03 to 0.08 e higher than VASP's, and no other element's differed by more."}, "notes": ["A Bader charge is not an oxidation state: in a salt it's usually smaller, and in an alloy it also counts how the atoms share the space.", "Our own script averages the atoms' charges, and gives any maximum of the density on a bond between two like atoms of a non-metal or metalloid to those atoms.", "The remaining notes are on the crystal's structure and ground state.", "The measured crystal that matches it was made under high pressure, and may be only metastable at normal pressure.", "Ho is calculated as trivalent, with its 4f electrons held in the core, so their moment and levels are left out. Its PAW file is pslibrary's, regenerated with an added f projector that was set by agreement with VASP.", "In our tests on oxides, the gap in r²SCAN with a U missed measured ones by 0.5 eV on average, and was about as often too wide as too narrow.", "r²SCAN+U can choose the wrong magnetic order, or give one to a crystal that really has none."], "structure": {"cell": {"a": 7.359}, "sites": [["Ho", "2a", 0, 0, 0], ["Cu", "6b", 0, 0.5, 0.5], ["Fe", "8c", 0.25, 0.25, 0.25], ["O", "24g", 0, 0.1649, 0.307]], "relaxed_in": "r²SCAN+U (U = 3 eV on Cu and 2.5 eV on Fe)", "starting_structure": "a measured one from the Crystallography Open Database"}, "values": {"mean_charges_e": {"Ho": 2.23, "Cu": 1.27, "Fe": 1.93, "O": -1.15}, "mean_basin_volumes_Å3": {"Ho": 12.5, "Cu": 9.2, "Fe": 7.2, "O": 10.9}}, "ground_state": {"method": "r²SCAN+U", "program": "our DFT code", "energy_above_hull_meV_per_atom": 51, "magnetic_order_without_4f_moments": "antiferromagnetic"}, "run_times": {"this_property": ["Our DFT code, r²SCAN+U single point with Bader charges (40 atoms, 5×5×5 k-mesh, spin-polarised): 32 s on 16 vCPUs (AMD EPYC)."]}}